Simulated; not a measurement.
{"material": "amorphous Be₀.₉Mg₀.₁O₁ on GaN", "family": "amorphous insulators on GaN and silicon carbide", "design": {"channel": "GaN", "host": "Be", "guest": "Mg", "share": 0.1, "nitrogen": 0}, "what": "one cell of amorphous Be₀.₉Mg₀.₁O₁", "formula": "Be68Mg7O75", "method": "Quenched from the melt with the learned potential PET-MAD, which also gave the vibrations, and relaxed with its cell in r²SCAN (our DFT code). The gap with vibrations is from one snapshot, so its difference from the gap at rest is noisy. A gap is at Γ. It passes over one filled level for every 20 anions, and up to as many empty ones that are spread over fewer than ten atoms. The optical permittivity is from r²SCAN in VASP.", "check_against_measurements": {"summary": "Barriers for holes were compared with 18 photoemission values from three groups, mostly of simple oxides on GaN. A change of insulator within one group's values was 0.63 eV off, against 1.03 eV for predicting no change, but among the metal oxides alone it was hardly better than predicting no change. Barriers for electrons failed the same check (1.6 eV off, no better than no change), and oxynitrides, the interface's own dipole and the other properties are unchecked.", "properties": {"barrier for holes": {"bar": "missed, with an error in a change of 0.63 eV, where 0.5 was allowed and predicting no change gives 1.03", "least_change_taken_as_resolved": "0.65 eV"}}, "failed": {"barrier for electrons": "an error in a change of 1.63 eV, against a bar of 0.50 and 1.60 for predicting no change"}}, "known_limit": "Against 12 measured cases on GaN and SiC, ten of this method's conduction edges were within about 0.8 eV, as often high as low. MgO's was about 3 eV too low, and that of an oxide of Al and Ti 1.5 eV too high. So a change in the barrier for electrons between insulators was no better than predicting none.", "caveats": ["By our own rule, a cell is partly crystallised if its cations' strongest Bragg peak is over half a perfect crystal's. Glassy ones have 0.15 to 0.4 of it, and some lie between.", "The hybrid's gaps of these glasses can miss those of real films by about 2 eV either way. Silica's is 9.9 eV against a measured 8.9 (Afanas'ev and Stesmans, 2000), and MgO's barriers on GaN are 2.3 eV for holes and 0.1 for electrons, against a measured 1.2 and 2.8 (Supardan and colleagues, 2019)."], "quench_ps": 14.7, "partly_crystallised": false, "density_g_cm3": 2.44, "optical_permittivity_zz": 2.638, "gap_ev": {"r2scan": 5.201, "hse06": 6.342, "dielectric_dependent_pbe0": 8.373, "dielectric_dependent_pbe0_with_vibrations": 7.869}, "cations": {"Be": {"anions_around": 3.632, "median_bond_angstrom": 1.611}, "Mg": {"anions_around": 4.571, "median_bond_angstrom": 2.038}}, "largest_force_left_ev_angstrom": 0.022, "structure_from_learned_potential": {"lattice_angstrom": [[11.055, 0.0, 0.0], [0.0, 11.055, 0.0], [0.0, 0.0, 11.055]], "sites_fractional": [["O", 0.2697, 0.8507, 0.4819], ["O", 0.9208, 0.6765, 0.3514], ["Be", 0.6736, 0.477, 0.0168], ["Be", 0.1424, 0.8655, 0.4126], ["Be", 0.3364, 0.4863, 0.9146], ["Be", 0.7685, 0.6302, 0.093], ["O", 0.0958, 0.9675, 0.9003], ["Mg", 0.8297, 0.8996, 0.5278], ["Be", 0.4671, 0.3641, 0.0123], ["O", 0.2982, 0.8443, 0.8987], ["O", 0.7298, 0.7876, 0.6173], ["O", 0.1833, 0.2559, 0.0825], ["O", 0.2912, 0.1143, 0.9337], ["Be", 0.38, 0.728, 0.8327], ["O", 0.6735, 0.8801, 0.9901], ["Be", 0.271, 0.7654, 0.605], ["O", 0.8113, 0.2553, 0.1686], ["O", 0.5836, 0.8991, 0.2115], ["O", 0.9715, 0.1225, 0.0873], ["O", 0.2634, 0.6504, 0.163], ["Be", 0.5098, 0.782, 0.2585], ["O", 0.4061, 0.7811, 0.683], ["Be", 0.9737, 0.9617, 0.8419], ["Be", 0.1942, 0.6425, 0.299], ["O", 0.0434, 0.2325, 0.2943], ["Be", 0.5182, 0.1133, 0.3719], ["Be", 0.4433, 0.9543, 0.1943], ["Be", 0.9767, 0.5545, 0.3283], ["Be", 0.3705, 0.5594, 0.494], ["Be", 0.0827, 0.713, 0.7785], ["O", 0.6902, 0.7429, 0.817], ["Be", 0.8087, 0.7353, 0.3059], ["Be", 0.249, 0.58, 0.7216], ["O", 0.3299, 0.4129, 0.4724], ["Be", 0.5888, 0.0608, 0.7912], ["O", 0.1549, 0.8032, 0.6944], ["O", 0.3392, 0.5923, 0.823], ["Be", 0.4313, 0.109, 0.979], ["O", 0.9829, 0.3657, 0.0833], ["Be", 0.6162, 0.3174, 0.3688], ["Be", 0.3151, 0.3777, 0.3376], ["Be", 0.2471, 0.7927, 0.1852], ["Be", 0.2928, 0.5207, 0.1091], ["Mg", 0.14, 0.5011, 0.5125], ["O", 0.1743, 0.8951, 0.1041], ["O", 0.9038, 0.4436, 0.7162], ["Be", 0.4236, 0.3139, 0.5361], ["O", 0.6409, 0.6131, 0.0126], ["Mg", 0.2434, 0.9899, 0.8079], ["Mg", 0.2861, 0.0762, 0.382], ["O", 0.8066, 0.0705, 0.5708], ["Be", 0.0099, 0.2435, 0.5807], ["O", 0.1937, 0.482, 0.0021], ["Be", 0.1619, 0.8443, 0.9651], ["O", 0.7496, 0.2693, 0.4288], ["O", 0.8833, 0.08, 0.3352], ["O", 0.4782, 0.7426, 0.9552], ["O", 0.3469, 0.0215, 0.6737], ["O", 0.5651, 0.9442, 0.7229], ["O", 0.6045, 0.366, 0.988], ["O", 0.1242, 0.9982, 0.3353], ["O", 0.1399, 0.7797, 0.295], ["O", 0.8518, 0.3049, 0.9142], ["Be", 0.3776, 0.5945, 0.2558], ["Be", 0.8645, 0.3925, 0.1747], ["O", 0.7256, 0.0825, 0.8195], ["Be", 0.114, 0.5721, 0.9236], ["O", 0.9, 0.4317, 0.3121], ["O", 0.2654, 0.6114, 0.5888], ["Be", 0.4335, 0.9171, 0.685], ["O", 0.4217, 0.0683, 0.2672], ["O", 0.6396, 0.0479, 0.4004], ["O", 0.5622, 0.3455, 0.5068], ["Be", 0.425, 0.2035, 0.2148], ["O", 0.5685, 0.2332, 0.2646], ["Be", 0.9318, 0.9917, 0.0735], ["O", 0.9376, 0.2032, 0.6998], ["Be", 0.867, 0.3172, 0.7621], ["Be", 0.6771, 0.1963, 0.1637], ["Be", 0.8983, 0.4323, 0.9831], ["Be", 0.9771, 0.7021, 0.4746], ["Be", 0.6062, 0.9613, 0.0859], ["Be", 0.7971, 0.719, 0.7312], ["Mg", 0.5506, 0.7338, 0.5595], ["O", 0.042, 0.1197, 0.5238], ["O", 0.2862, 0.2444, 0.2952], ["O", 0.7599, 0.4659, 0.5291], ["Be", 0.0838, 0.8933, 0.2211], ["O", 0.011, 0.839, 0.5015], ["O", 0.649, 0.4613, 0.3344], ["O", 0.9841, 0.5915, 0.5526], ["Be", 0.6051, 0.4841, 0.4852], ["Be", 0.0294, 0.0964, 0.3853], ["Be", 0.7799, 0.4148, 0.3944], ["O", 0.7987, 0.4822, 0.0816], ["Be", 0.8945, 0.4865, 0.5837], ["Be", 0.6219, 0.7418, 0.9394], ["Be", 0.0501, 0.8674, 0.6331], ["O", 0.9631, 0.9544, 0.7017], ["O", 0.5114, 0.5747, 0.5216], ["Be", 0.3009, 0.2446, 0.9954], ["O", 0.7758, 0.8641, 0.3576], ["Be", 0.8633, 0.9495, 0.2887], ["O", 0.9278, 0.6961, 0.7754], ["Be", 0.0015, 0.3453, 0.3723], ["Be", 0.739, 0.0189, 0.9487], ["Be", 0.6589, 0.8435, 0.728], ["Be", 0.4148, 0.2548, 0.801], ["Be", 0.9746, 0.5426, 0.7768], ["O", 0.6813, 0.0882, 0.0682], ["O", 0.8552, 0.7184, 0.0233], ["Mg", 0.6749, 0.2523, 0.8788], ["O", 0.9428, 0.9094, 0.1833], ["Be", 0.7603, 0.1225, 0.4359], ["O", 0.4237, 0.2303, 0.0748], ["O", 0.8746, 0.9543, 0.9488], ["Be", 0.7822, 0.1471, 0.6924], ["O", 0.0913, 0.722, 0.9291], ["O", 0.4193, 0.5083, 0.0296], ["O", 0.3605, 0.3432, 0.8971], ["O", 0.9707, 0.5346, 0.9237], ["O", 0.7245, 0.2779, 0.6981], ["Be", 0.9049, 0.2448, 0.0387], ["O", 0.3316, 0.6483, 0.3777], ["Be", 0.9485, 0.6776, 0.9312], ["Be", 0.5012, 0.6241, 0.0533], ["Be", 0.1166, 0.3752, 0.0513], ["O", 0.4597, 0.9777, 0.0424], ["Be", 0.6305, 0.9146, 0.3513], ["O", 0.7299, 0.6623, 0.2248], ["Be", 0.1694, 0.2479, 0.2241], ["O", 0.5227, 0.8134, 0.405], ["Mg", 0.1497, 0.0729, 0.0356], ["O", 0.3935, 0.2624, 0.668], ["Be", 0.8044, 0.8367, 0.9898], ["O", 0.0215, 0.3599, 0.5089], ["O", 0.4206, 0.1534, 0.4776], ["Be", 0.3654, 0.7935, 0.3894], ["O", 0.1118, 0.5316, 0.3363], ["Be", 0.9212, 0.1715, 0.2246], ["Be", 0.6996, 0.3283, 0.5654], ["O", 0.3395, 0.4586, 0.2317], ["O", 0.1196, 0.5672, 0.7708], ["O", 0.5088, 0.1557, 0.8558], ["O", 0.5063, 0.642, 0.2087], ["O", 0.3706, 0.8399, 0.242], ["Be", 0.3885, 0.1358, 0.6111], ["Be", 0.4099, 0.8625, 0.9781], ["Be", 0.9475, 0.0767, 0.6241], ["Be", 0.6263, 0.5798, 0.2604]]}, "structure_after_r2scan": {"lattice_angstrom": [[11.059, -0.029, 0.141], [-0.029, 11.031, 0.157], [0.141, 0.157, 11.065]], "sites_fractional": [["O", 0.2694, 0.8551, 0.4768], ["O", 0.9189, 0.6772, 0.3503], ["Be", 0.674, 0.4776, 0.0162], ["Be", 0.1411, 0.8657, 0.4103], ["Be", 0.3371, 0.4885, 0.9156], ["Be", 0.7685, 0.629, 0.0928], ["O", 0.097, 0.9705, 0.9009], ["Mg", 0.8273, 0.9011, 0.5229], ["Be", 0.4683, 0.3656, 0.0105], ["O", 0.3009, 0.848, 0.8965], ["O", 0.7282, 0.7864, 0.6162], ["O", 0.1844, 0.2553, 0.0855], ["O", 0.293, 0.1188, 0.934], ["Be", 0.3802, 0.731, 0.8313], ["O", 0.6743, 0.8809, 0.9925], ["Be", 0.2713, 0.7685, 0.6026], ["O", 0.8107, 0.2527, 0.1721], ["O", 0.5838, 0.9017, 0.2115], ["O", 0.972, 0.122, 0.0883], ["O", 0.2637, 0.6518, 0.1613], ["Be", 0.5101, 0.7814, 0.2571], ["O", 0.4076, 0.7818, 0.6792], ["Be", 0.9762, 0.964, 0.8423], ["Be", 0.1922, 0.6409, 0.2984], ["O", 0.0429, 0.2333, 0.294], ["Be", 0.5187, 0.113, 0.3725], ["Be", 0.4432, 0.9552, 0.1949], ["Be", 0.9742, 0.5555, 0.3263], ["Be", 0.3695, 0.5588, 0.4921], ["Be", 0.0848, 0.713, 0.7769], ["O", 0.6959, 0.7498, 0.8204], ["Be", 0.8078, 0.7356, 0.3032], ["Be", 0.2514, 0.5802, 0.7212], ["O", 0.3295, 0.4122, 0.4723], ["Be", 0.5893, 0.0607, 0.7928], ["O", 0.1549, 0.8032, 0.6898], ["O", 0.3389, 0.5955, 0.8224], ["Be", 0.432, 0.1103, 0.9804], ["O", 0.9817, 0.3637, 0.0816], ["Be", 0.6159, 0.3156, 0.3709], ["Be", 0.314, 0.3751, 0.3395], ["Be", 0.248, 0.7932, 0.1839], ["Be", 0.2917, 0.5218, 0.1099], ["Mg", 0.1378, 0.5021, 0.515], ["O", 0.175, 0.894, 0.1024], ["O", 0.9018, 0.445, 0.7174], ["Be", 0.4216, 0.3162, 0.5379], ["O", 0.6417, 0.6141, 0.0139], ["Mg", 0.246, 0.9984, 0.8099], ["Mg", 0.2866, 0.0677, 0.3913], ["O", 0.8064, 0.0696, 0.573], ["Be", 0.0153, 0.2404, 0.5788], ["O", 0.1935, 0.4832, 0.004], ["Be", 0.1623, 0.8441, 0.9635], ["O", 0.748, 0.2683, 0.4302], ["O", 0.8843, 0.0769, 0.3379], ["O", 0.4788, 0.7442, 0.9544], ["O", 0.3468, 0.0196, 0.6713], ["O", 0.5645, 0.9455, 0.7257], ["O", 0.6054, 0.3679, 0.9848], ["O", 0.1238, 0.9978, 0.3319], ["O", 0.1398, 0.7783, 0.2968], ["O", 0.8527, 0.302, 0.915], ["Be", 0.3761, 0.5942, 0.2547], ["Be", 0.8637, 0.3908, 0.1757], ["O", 0.7258, 0.0801, 0.8198], ["Be", 0.1142, 0.5711, 0.9227], ["O", 0.9001, 0.4319, 0.3104], ["O", 0.2665, 0.6121, 0.588], ["Be", 0.4353, 0.9176, 0.6839], ["O", 0.4216, 0.0656, 0.2708], ["O", 0.6392, 0.0455, 0.4027], ["O", 0.5614, 0.3443, 0.5108], ["Be", 0.423, 0.2026, 0.2176], ["O", 0.5678, 0.2329, 0.2672], ["Be", 0.9333, 0.9908, 0.0737], ["O", 0.9391, 0.2009, 0.6992], ["Be", 0.8684, 0.3154, 0.7618], ["Be", 0.677, 0.1951, 0.1659], ["Be", 0.8974, 0.4304, 0.9823], ["Be", 0.9741, 0.7032, 0.4719], ["Be", 0.6063, 0.9635, 0.0849], ["Be", 0.8003, 0.7238, 0.732], ["Mg", 0.5505, 0.7316, 0.5588], ["O", 0.0447, 0.1157, 0.5233], ["O", 0.2864, 0.2417, 0.298], ["O", 0.7588, 0.4659, 0.5281], ["Be", 0.0836, 0.8915, 0.2206], ["O", 0.0081, 0.8388, 0.501], ["O", 0.6487, 0.4601, 0.3347], ["O", 0.9816, 0.5921, 0.5519], ["Be", 0.6024, 0.4824, 0.4837], ["Be", 0.0302, 0.0954, 0.385], ["Be", 0.7802, 0.4141, 0.3946], ["O", 0.797, 0.4802, 0.0817], ["Be", 0.8861, 0.493, 0.587], ["Be", 0.6231, 0.7454, 0.9411], ["Be", 0.0479, 0.866, 0.632], ["O", 0.964, 0.9526, 0.7041], ["O", 0.5098, 0.5741, 0.5186], ["Be", 0.3029, 0.2466, 0.9983], ["O", 0.7729, 0.8621, 0.3564], ["Be", 0.863, 0.9491, 0.2889], ["O", 0.93, 0.6972, 0.7739], ["Be", 0.008, 0.3498, 0.3698], ["Be", 0.7415, 0.0197, 0.949], ["Be", 0.6594, 0.8457, 0.7268], ["Be", 0.4127, 0.2545, 0.8017], ["Be", 0.9749, 0.5427, 0.7758], ["O", 0.6809, 0.0919, 0.0658], ["O", 0.8568, 0.7185, 0.0225], ["Mg", 0.6753, 0.2499, 0.882], ["O", 0.9432, 0.9071, 0.1845], ["Be", 0.7588, 0.1223, 0.4381], ["O", 0.4239, 0.2299, 0.0763], ["O", 0.8762, 0.957, 0.9507], ["Be", 0.7835, 0.1463, 0.693], ["O", 0.0926, 0.7217, 0.9266], ["O", 0.4194, 0.5092, 0.0287], ["O", 0.3631, 0.3461, 0.8974], ["O", 0.9703, 0.5342, 0.9229], ["O", 0.7259, 0.2766, 0.6989], ["Be", 0.9042, 0.2428, 0.0396], ["O", 0.3281, 0.6468, 0.3758], ["Be", 0.9492, 0.6773, 0.9293], ["Be", 0.501, 0.6243, 0.0526], ["Be", 0.1164, 0.374, 0.0536], ["O", 0.4593, 0.9782, 0.0424], ["Be", 0.6288, 0.9138, 0.3505], ["O", 0.7299, 0.6624, 0.2245], ["Be", 0.1715, 0.2445, 0.227], ["O", 0.5199, 0.8102, 0.403], ["Mg", 0.1493, 0.074, 0.0362], ["O", 0.3863, 0.2611, 0.6695], ["Be", 0.8052, 0.8371, 0.9886], ["O", 0.0284, 0.3565, 0.5057], ["O", 0.4213, 0.1545, 0.4778], ["Be", 0.3638, 0.7921, 0.3864], ["O", 0.1086, 0.5292, 0.3363], ["Be", 0.9224, 0.1715, 0.227], ["Be", 0.6983, 0.3272, 0.5673], ["O", 0.3368, 0.4587, 0.2325], ["O", 0.1208, 0.5661, 0.7703], ["O", 0.51, 0.1573, 0.8552], ["O", 0.5061, 0.642, 0.2079], ["O", 0.3706, 0.8387, 0.2395], ["Be", 0.388, 0.1366, 0.611], ["Be", 0.4104, 0.8639, 0.9775], ["Be", 0.9472, 0.0738, 0.6244], ["Be", 0.6246, 0.5799, 0.2614]]}, "run_times": ["r²SCAN and HSE06 on the channel's crystal in our DFT code (4 atoms): 11 s on 16 vCPUs (Intel Xeon).", "melt, quench and vibrations of the glass with PET-MAD, 6 runs (150 atoms): 2,165 to 2,335 s each on 4 vCPUs (Intel Xeon).", "r²SCAN relaxation of the glass in our DFT code, 6 runs (150 atoms): 106 to 310 s each on 16 vCPUs (AMD EPYC, Intel Xeon).", "levels of the glass in our DFT code, once with HSE06 and twice with dielectric-dependent PBE0, 6 runs (150 atoms): 158 to 509 s each on 16 vCPUs (AMD EPYC, Intel Xeon).", "melt and quench of the insulator on the channel with PET-MAD, 10 runs (335 atoms): 821 to 2,396 s each on 16 vCPUs (AMD EPYC, Intel Xeon).", "r²SCAN relaxation of the stack in our DFT code, 10 runs (425 atoms): 303 to 823 s each on 16 vCPUs (AMD EPYC, Intel Xeon)."]}